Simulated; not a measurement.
{"formula": "Co2(SeO3)F2", "space_group": "Pnma", "property": "refractive index and optical absorption", "method": {"name": "r²SCAN+U by independent particles, moved to HSE06's gap, without excitons, local fields, phonons or spin–orbit coupling", "program": "dft", "known_error": "We have no test on magnets, and in our tests on 54 other crystals with direct gaps over 1.2 eV, it missed the refractive index measured below the gap by 3% on average."}, "notes": ["In a magnet one shift for all transitions is crude, and those within an ion's own shell, which colour many such crystals, are missing.", "The onsets share the error of HSE06's gap. In our tests on 44 magnetic insulators of 3d metals, HSE06 missed the measured gap, mostly an edge of absorption, by 0.7 eV on average, and was usually too wide.", "Coordinates of k are in the reciprocal axes of the conventional cell.", "The remaining notes are on the crystal's structure and ground state.", "In our tests on oxides, the gap in r²SCAN with a U missed measured ones by 0.5 eV on average, and was about as often too wide as too narrow.", "r²SCAN+U can choose the wrong magnetic order, or give one to a crystal that really has none."], "structure": {"cell": {"a": 7.299, "b": 10, "c": 5.337}, "sites": [["Co", "8d", 0.0927, 0.0651, 0.2469], ["Se", "4c", 0.3162, 0.25, 0.6476], ["O", "4c", 0.164, 0.25, 0.3964], ["O", "8d", 0.0423, 0.6204, 0.0742], ["F", "8d", 0.1584, 0.5456, 0.5739]], "relaxed_in": "r²SCAN+U (U = 2.3 eV on Co)", "starting_structure": "a measured one from the Crystallography Open Database"}, "values": {"refractive_index_at_long_wavelengths": 1.8, "electronic_permittivity": 3.25, "refractive_index_at_589_nm": 1.83, "refractive_index_at_589_nm_by_polarisation": {"along a": 1.84, "along b": 1.89, "along c": 1.77}, "birefringence_at_long_wavelengths": 0.111, "birefringence_at_589_nm": 0.12, "abbe_number": 40, "onset_of_direct_absorption_at_1_per_μm_eV": 4.94, "onset_above_band_gap_eV": 0.09, "onset_of_direct_absorption_at_10_per_μm_eV": 5.82, "direct_absorption_at_589_nm_per_μm": 0, "efficiency_of_an_ideal_solar_cell_0.5_μm_thick_by_direct_absorption_percent": 0.0}, "ground_state": {"method": "r²SCAN+U", "program": "dft", "energy_above_hull_meV_per_atom": 0, "magnetic_order": "antiferromagnetic"}, "notes_on_the_results": {"notes": ["Every transition is moved up by 1.16 eV, which makes the least direct gap 4.89 eV, as in HSE06. The band gap in HSE06 is 4.85 eV, and without phonons nothing is absorbed between the two.", "The transition across r²SCAN+U's least direct gap, at a point near k = (0, 0, 0.1), is forbidden or nearly so: its Kane energy 2|p|²/m is under 0.01 eV. The first transition at that point whose mean Kane energy is 1 eV or more lies 2.28 eV higher.", "The polarisations' onsets lie close together: their spread, from where one reaches 1 per μm to where all do, is 0.04 eV.", "Up to 12 eV, the mean ε₂, smoothed, has peaks of 2.8 at 6.7 eV, 3.5 at 7.2 eV and 3.5 at 8.6 eV."]}, "run_times": {"this_property": ["HSE06 single point with band energies (32 atoms, 18 k-points, bands at 7 k-points, spin-polarised): 4.0 min on 16 vCPUs (AMD EPYC).", "r²SCAN+U single point with independent-particle optics, 2 runs (32 atoms, 96 k-points, spin-polarised): 4.4 min (1 k-point for the optics, 93 empty bands) and 34 min (128 empty bands) on 16 vCPUs (AMD EPYC).", "Together these used 11 vCPU-hours."]}}